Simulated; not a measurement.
{"formula": "GaN", "space_group": "F-43m", "property": "relaxed structure and ground state", "method": {"name": "HSEsol", "program": "dft", "in_general": "The crystal is relaxed with density functional theory in a plane-wave PAW code, using HSEsol, a hybrid of PBEsol with a quarter of exact exchange at short range, with spin. DFT starts from a learned potential's guess (PET-MAD or PET-OMat) where that lies near the starting structure, and from the starting structure too where the guess goes far. A few collinear magnetic orders are tried wherever a moment survives, and the relaxation keeps the starting symmetry unless such an order lowers it. All this is at 0 K, for perfectly ordered crystals, without zero-point energy, spin–orbit coupling, a Hubbard U or long-range dispersion forces. Here r²SCAN relaxes each crystal first and searches its magnetic orders. HSEsol then relaxes it again on a coarser k-mesh, and its energy is corrected to the usual mesh by the change that r²SCAN shows between the two. In HSE06, where we tested it, that leaves an error of about 2 meV per atom in an insulator, and up to 20 in a metal. Where both functionals give a crystal no moments and a gap of over 0.15 eV, and r²SCAN shows that the coarser mesh displaces its structure, that is corrected in the same way.", "caveats": ["HSEsol keeps HSE06's screening length, which HSE06's authors chose partly by its agreement with 13 solids' measured band gaps, and this crystal may have been among them."]}, "values": {"volume_Å3_per_atom": 11.13, "density_g_per_cm3": 6.25, "formation_energy_eV_per_atom": -0.656, "band_gap_eV": 3.12, "least_direct_gap_eV": 3.12, "magnetic_order": "none"}, "structure": {"cell": {"a": 4.465}, "sites": [["Ga", "4a", 0, 0, 0], ["N", "4c", 0.25, 0.25, 0.25]], "relaxed_in": "HSEsol", "starting_structure": "a calculated one from the Open Quantum Materials Database", "before_relaxation": {"space_group": "F-43m", "cell": {"a": 4.516}, "sites": [["Ga", "4a", 0, 0, 0], ["N", "4c", 0.25, 0.25, 0.25]]}}, "notes_on_the_results": {"notes": ["Relaxed GaN: space group F-43m, 2 atoms in the primitive cell, 11.13 Å³ per atom, 6.25 g/cm³", "Neighbours: Ga has 4 N at 1.93 Å [GaN₄ tetrahedron]. N has 4 Ga at 1.93 Å. The shortest Ga–Ga distance is 3.16 Å.", "Formation energy: −0.656 eV per atom, from α-Ga (space group Cmce) and N₂ molecules.", "Magnetism: no moments.", "r²SCAN had relaxed the crystal to 11.37 Å³ per atom.", "Band gap (HSEsol): 3.12 eV, direct, at Γ. On this structure r²SCAN's gap is 2.32 eV, and direct."]}, "run_times": {"this_calculation": ["r²SCAN single point, 4 runs (2 atoms): from 1 s (12×12×12 k-mesh) to 2 s (6×6×6 k-mesh) on 4 vCPUs, summing to 7 s.", "r²SCAN relaxation (2 atoms, 7×7×7 k-mesh, 2 steps): 1 s on 4 vCPUs (Intel Xeon).", "HSEsol relaxation (2 atoms, 6×6×6 k-mesh, 4 steps): 25 s on 16 vCPUs (AMD EPYC).", "r²SCAN single point with band energies, 2 runs (2 atoms, 7×7×7 k-mesh): 2 s (bands at 2 k-points) and 3 s (bands at 96 k-points) on 4 vCPUs (AMD EPYC).", "HSEsol single point (2 atoms, 7×7×7 k-mesh): 4 s on 16 vCPUs (AMD EPYC).", "Together these used 8.6 vCPU-minutes."]}}